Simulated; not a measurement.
{"series": "Crystals of Ga with 3 ligands bound by 2 O", "what_changes": "the ligands, or the crystal's form", "about": "These values are gathered from the members' own records, and the series may have further members that aren't given here. A pair of members is compared in the methods that have both. The methods disagree on it if two put it in opposite orders, each by more than any stated margin, and it's otherwise too close to tell if one is within that margin. Signs are counted likewise. A percentage is null where the mean size is within the margin. Agreement between methods doesn't show that they're right.", "quantities": [{"quantity": "the static energy of sublimation, in kJ/mol", "methods_and_checks": ["Plane-wave PAW DFT in VASP 6.6.1, at 520 eV, without spin–orbit coupling. rev-vdW-DF2 relaxed the crystal, with its cell and in its starting symmetry unless a mode at Γ proved clearly unstable, and the free molecule. r²SCAN-D4, r²SCAN+rVV10 and, in all but the dearest crystals, PBE0-D4 are single points on those structures. The compound is taken to stay this crystal and to evaporate whole: melting, other crystal forms, the loss of a ligand and decomposition weren't calculated, so a value doesn't show that it can be sublimed. In a check against measurements, rev-vdW-DF2 met our marks for enthalpies and temperatures, but missed our mark for changes between like compounds. They're mostly halides, carbonyls, cyclopentadienyls and β-diketonates, with no amide or alkoxide. Some vibrations, single points and gases' shapes were redone after its first scores. On 69 measured crystals the enthalpy's mean error was 13% in rev-vdW-DF2, 13% in r²SCAN-D4, 19% in r²SCAN+rVV10 and 11% in PBE0-D4, with biases of +8%, +3%, +17% and +3%. Part of that is the measurements', as two of one compound differ by 13% on average, in the 39 that have several. In rev-vdW-DF2 the change between 92 like pairs was off by 14 kJ/mol (81% of its mean size), with the right sign in 40 of the 53 changes of 10 kJ/mol or more. On 29, the kelvins at which a measured pressure is reached were off by 8%, 12%, 8% and 12%, in that order of methods, and the pressures by a mean 1.0, 1.6, 1.0 and 1.7 powers of ten. For the 16 metal-organics, hypothetical packings included, log10 of the calculated pressure over the measured one averaged +1.2, +1.9, +0.1 and +2.4, and 9 M(acac)3's entropies of sublimation were 12 to 20% too high, which r²SCAN+rVV10's high enthalpies offset. Hypothetical packings were off by 24% in 25 enthalpies and 15% in 6 temperatures, in rev-vdW-DF2. The worst temperature, ZrBr4's, was off by -44%."], "members": [{"member": "Ga(acac)3 (acac is CC(=O)C=C(C)[O-]) in P2_1/c, hypothetical, packed as its analogue in COD 2015833", "note": "Free Ga(acac)3 has 3 modes under 15 cm⁻¹ in size. Unless it's only a group's turning, such a mode swings too far in the harmonic model, and each may overstate the pressure two to four times.", "rev-vdW-DF2": 143.0, "r²SCAN-D4": 135.7, "r²SCAN+rVV10": 150.7, "PBE0-D4": 131.8}, {"member": "Ga(C5H7O3)3 (C5H7O3 is COC(=O)C=C(C)[O-]) in P-1, hypothetical, packed as its analogue in COD 2224525", "note": "Free Ga(C5H7O3)3 has 2 modes under 15 cm⁻¹ in size. Unless it's only a group's turning, such a mode swings too far in the harmonic model, and each may overstate the pressure two to four times.", "rev-vdW-DF2": 144.3, "r²SCAN-D4": 135.7, "r²SCAN+rVV10": 151.2, "PBE0-D4": 133.0}, {"member": "Ga(C7H9O2)3 (C7H9O2 is CC(=O)C1=C([O-])CCC1) in P2_1/c, hypothetical, packed as its analogue in COD 2234989", "rev-vdW-DF2": 189.4, "r²SCAN-D4": 175.0, "r²SCAN+rVV10": 197.3, "PBE0-D4": 168.9}, {"member": "Ga(C5H6ClO2)3 (C5H6ClO2 is CC(=O)C(Cl)=C(C)[O-]) in C2/c, hypothetical, packed as its analogue in COD 2235088", "rev-vdW-DF2": 151.3, "r²SCAN-D4": 138.6, "r²SCAN+rVV10": 157.6, "PBE0-D4": 136.4}, {"member": "Ga(C9H15O2)3 (C9H15O2 is CCCCC(C(C)=O)=C(C)[O-]) in P-1, hypothetical, packed as its analogue in COD 4345632", "rev-vdW-DF2": 199.6, "r²SCAN-D4": 179.1, "r²SCAN+rVV10": 205.2, "PBE0-D4": 168.9}, {"member": "Ga(C8H13O3)3 (C8H13O3 is CC([O-])=CC(=O)OC(C)(C)C) in P2_1/c, hypothetical, packed as its analogue in COD 2208303", "rev-vdW-DF2": 162.0, "r²SCAN-D4": 144.6, "r²SCAN+rVV10": 168.9, "PBE0-D4": 137.0}, {"member": "Ga(thd)3 (thd is CC(C)(C)C(=O)C=C([O-])C(C)(C)C) in C2/c, hypothetical, packed as its analogue in COD 4110801", "rev-vdW-DF2": 151.3, "r²SCAN-D4": 132.0, "r²SCAN+rVV10": 155.8, "PBE0-D4": 125.1}, {"member": "Ga(hfac)3 (hfac is FC(F)(F)C(=O)C=C([O-])C(F)(F)F) in P2_1/c, hypothetical, packed as its analogue in COD 4318157", "note": "Free Ga(hfac)3 has 3 modes under 15 cm⁻¹ in size. Unless it's only a group's turning, such a mode swings too far in the harmonic model, and each may overstate the pressure two to four times.", "rev-vdW-DF2": 123.7, "r²SCAN-D4": 127.5, "r²SCAN+rVV10": 157.0, "PBE0-D4": 108.1}], "agreement": {"margin": 2.0, "all methods": {"on_each_member's_sign": {"agree": 8, "disagree": 0}, "on_each_pair's_order": {"agree": 18, "disagree": 4, "too_close_to_tell": 6}}, "r²SCAN-D4 against rev-vdW-DF2": {"on_each_member's_sign": {"agree": 8, "disagree": 0}, "on_each_pair's_order": {"agree": 24, "disagree": 2, "too_close_to_tell": 2}, "mean_difference": -12.1, "mean_absolute_difference_as_percent_of_the_mean_size": 8.2, "mean_absolute_difference_in_changes_between_members_as_percent_of_their_mean_size": 31.6}, "r²SCAN+rVV10 against rev-vdW-DF2": {"on_each_member's_sign": {"agree": 8, "disagree": 0}, "on_each_pair's_order": {"agree": 22, "disagree": 2, "too_close_to_tell": 4}, "mean_difference": 9.89, "mean_absolute_difference_as_percent_of_the_mean_size": 6.3, "mean_absolute_difference_in_changes_between_members_as_percent_of_their_mean_size": 26.6}, "PBE0-D4 against rev-vdW-DF2": {"on_each_member's_sign": {"agree": 8, "disagree": 0}, "on_each_pair's_order": {"agree": 22, "disagree": 2, "too_close_to_tell": 4}, "mean_difference": -19.4, "mean_absolute_difference_as_percent_of_the_mean_size": 12.3, "mean_absolute_difference_in_changes_between_members_as_percent_of_their_mean_size": 30.2}}}, {"quantity": "the temperature at which the crystal's vapour pressure is 133 Pa, in K", "methods_and_checks": ["Plane-wave PAW DFT in VASP 6.6.1, at 520 eV, without spin–orbit coupling. rev-vdW-DF2 relaxed the crystal, with its cell and in its starting symmetry unless a mode at Γ proved clearly unstable, and the free molecule. r²SCAN-D4, r²SCAN+rVV10 and, in all but the dearest crystals, PBE0-D4 are single points on those structures. The compound is taken to stay this crystal and to evaporate whole: melting, other crystal forms, the loss of a ligand and decomposition weren't calculated, so a value doesn't show that it can be sublimed. Every method shares rev-vdW-DF2's harmonic vibrations. The crystal has no thermal expansion or disorder, which overstates the entropy of sublimation and the pressure. The gas is ideal, with one conformer and any mirror image. Above its melting point the real pressure is the liquid's, which is lower. In a check against measurements, rev-vdW-DF2 met our marks for enthalpies and temperatures, but missed our mark for changes between like compounds. They're mostly halides, carbonyls, cyclopentadienyls and β-diketonates, with no amide or alkoxide. Some vibrations, single points and gases' shapes were redone after its first scores. On 69 measured crystals the enthalpy's mean error was 13% in rev-vdW-DF2, 13% in r²SCAN-D4, 19% in r²SCAN+rVV10 and 11% in PBE0-D4, with biases of +8%, +3%, +17% and +3%. Part of that is the measurements', as two of one compound differ by 13% on average, in the 39 that have several. In rev-vdW-DF2 the change between 92 like pairs was off by 14 kJ/mol (81% of its mean size), with the right sign in 40 of the 53 changes of 10 kJ/mol or more. On 29, the kelvins at which a measured pressure is reached were off by 8%, 12%, 8% and 12%, in that order of methods, and the pressures by a mean 1.0, 1.6, 1.0 and 1.7 powers of ten. For the 16 metal-organics, hypothetical packings included, log10 of the calculated pressure over the measured one averaged +1.2, +1.9, +0.1 and +2.4, and 9 M(acac)3's entropies of sublimation were 12 to 20% too high, which r²SCAN+rVV10's high enthalpies offset. Hypothetical packings were off by 24% in 25 enthalpies and 15% in 6 temperatures, in rev-vdW-DF2. The worst temperature, ZrBr4's, was off by -44%."], "members": [{"member": "Ga(acac)3 (acac is CC(=O)C=C(C)[O-]) in P2_1/c, hypothetical, packed as its analogue in COD 2015833", "note": "Free Ga(acac)3 has 3 modes under 15 cm⁻¹ in size. Unless it's only a group's turning, such a mode swings too far in the harmonic model, and each may overstate the pressure two to four times.", "rev-vdW-DF2": 393.0, "r²SCAN-D4": 372.0, "r²SCAN+rVV10": 415.0, "PBE0-D4": 360.0}, {"member": "Ga(C5H7O3)3 (C5H7O3 is COC(=O)C=C(C)[O-]) in P-1, hypothetical, packed as its analogue in COD 2224525", "note": "Free Ga(C5H7O3)3 has 2 modes under 15 cm⁻¹ in size. Unless it's only a group's turning, such a mode swings too far in the harmonic model, and each may overstate the pressure two to four times.", "rev-vdW-DF2": 401.0, "r²SCAN-D4": 376.0, "r²SCAN+rVV10": 421.0, "PBE0-D4": 368.0}, {"member": "Ga(hfac)3 (hfac is FC(F)(F)C(=O)C=C([O-])C(F)(F)F) in P2_1/c, hypothetical, packed as its analogue in COD 4318157", "note": "Free Ga(hfac)3 has 3 modes under 15 cm⁻¹ in size. Unless it's only a group's turning, such a mode swings too far in the harmonic model, and each may overstate the pressure two to four times.", "rev-vdW-DF2": 321.0, "r²SCAN-D4": 331.0, "r²SCAN+rVV10": 412.0, "PBE0-D4": 279.0}], "agreement": {"margin": 5.0, "all methods": {"on_each_member's_sign": {"agree": 3, "disagree": 0}, "on_each_pair's_order": {"agree": 1, "disagree": 0, "too_close_to_tell": 2}}, "r²SCAN-D4 against rev-vdW-DF2": {"on_each_member's_sign": {"agree": 3, "disagree": 0}, "on_each_pair's_order": {"agree": 2, "disagree": 0, "too_close_to_tell": 1}, "mean_difference": -12.0, "mean_absolute_difference_as_percent_of_the_mean_size": 5.0, "mean_absolute_difference_in_changes_between_members_as_percent_of_their_mean_size": 43.7}, "r²SCAN+rVV10 against rev-vdW-DF2": {"on_each_member's_sign": {"agree": 3, "disagree": 0}, "on_each_pair's_order": {"agree": 2, "disagree": 0, "too_close_to_tell": 1}, "mean_difference": 44.3, "mean_absolute_difference_as_percent_of_the_mean_size": 11.9, "mean_absolute_difference_in_changes_between_members_as_percent_of_their_mean_size": 88.8}, "PBE0-D4 against rev-vdW-DF2": {"on_each_member's_sign": {"agree": 3, "disagree": 0}, "on_each_pair's_order": {"agree": 3, "disagree": 0}, "mean_difference": -36.0, "mean_absolute_difference_as_percent_of_the_mean_size": 9.7, "mean_absolute_difference_in_changes_between_members_as_percent_of_their_mean_size": 11.2}}}]}